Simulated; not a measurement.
{"molecule": "WCl3Br", "what": "How bromotrichlorotungsten ionises, takes up an electron and breaks into ions, in the gas", "formula": "BrCl3W", "about": "Each species is calculated as one molecule in vacuum, in its lowest form found. Molecules are chosen to fill series, and some have never been made.", "series": ["The ions of MCl3Br, in the gas", "The ions of WCl3X, in the gas", "The ions of WClₙBr, in the gas", "The ions of WCl₄₋ₙBrₙ, in the gas", "The ions of WCl3Brₙ, in the gas", "Ions by the loss of Cl from MCl3Br, in the gas", "Ions by the loss of Cl from WCl3X, in the gas", "Ions by the loss of Cl from WClₙBr, in the gas", "Ions by the loss of Cl from WCl₄₋ₙBrₙ, in the gas", "Ions by the loss of Cl from WCl3Brₙ, in the gas", "Ions by the loss of Br from MCl3Br, in the gas", "Ions by the loss of X from WCl3X, in the gas", "Ions by the loss of Br from WClₙBr, in the gas", "Ions by the loss of Br from WCl₄₋ₙBrₙ, in the gas"], "method": {"program": "PySCF 2.15.1, with density fitting. Our own code converges most of its orbitals, by direct minimisation, moves the atoms, and does some of its sums in a faster order.", "structures": "Relaxed in ωB97X-D3(BJ) and def2-TZVP (def2-SVP on C and H past 12 atoms), with core potentials beyond Kr, and with diffuse s and p functions for an anion. Differences of its forces gave the harmonic vibrations. Hirshfeld's charges and spins rest on spherical, spin-restricted Hartree–Fock atoms in their ground configurations, with fractional fillings.", "search": "A neutral's shapes, conformers and spins were searched with the learned potential OrbMol-v2, and then with DFT. Each ion was relaxed in its likely spins, first in def2-SVP, from the neutral's structure, from forms that the potential proposed and, with up to 8 atoms, from stretched and bent ones. It's the lowest form that any start reached, even if its bonds changed. Other isomers weren't searched for, and may lie lower.", "energies": "Differences of single points on those structures, with all electrons and scalar relativity (X2C), in x2c-TZVPPall with diffuse s, p and d functions (on H, x2c-TZVPall with a diffuse s). Each electronic state is the lowest found in ωB97X-D3(BJ), and the other methods start from it. Open shells are unrestricted, and so is a singlet where that was found to lower it. The main method is ωB97M-V, whose VV10 term is added after convergence, and B2GP-PLYP is a double hybrid. Each species has the spin that is lowest in ωB97M-V, unless all three other functionals put another lower. PBE0, and r²SCAN more so, tend to spread a hole or an extra electron too widely, which makes such ions too stable. An anion counts only if it holds its electron, in ωB97M-V and at its own structure, since the energy of one that doesn't depends on the basis.", "CCSD(T)": "On BHandHLYP's determinant of the same state, in x2c-QZVPPall with diffuse s to f functions (on H, x2c-TZVPPall with diffuse s and p). The empty orbitals are cut to the natural ones with fillings over about 10⁻⁴, and MP2 adds the rest. The valence is correlated, with the outer core of groups 1 to 12 and the filled d shell of groups 13 and 14. It isn't extrapolated to a complete basis.", "shared_terms": "Every method's value includes the same spin–orbit shift, from two-component X2C with Boettger's screening, in a split-valence basis, with 30% exact and 70% non-collinear Slater exchange, whose spin part is scaled where a transition metal's spin would otherwise change. In tests that scaling itself lowered a state by up to 0.14 eV (2% of an ionisation energy), and which states had it isn't recorded. The shift can also miss much of a degenerate level's lowering, which matters most in small radicals of heavy metals. Adiabatic values and thresholds are for 0 K, with the same unscaled zero-point energies. Vertical ones have none. An affinity is positive where the anion lies below the neutral.", "neutrals_whose_search_was_refined_in_PBE0-D3(BJ)_in_dft": ["WCl3"]}, "checks_against_measurements": ["On 24 measured vertical ionisation energies of transition metals' compounds (d⁰ and d¹⁰ halides and oxides, metallocenes and two carbonyls), ωB97M-V is off by a mean of 0.22 eV (2.3%), which passes the limit of 5% that was set beforehand, as do its trends. It had no case like this one, so this counts as unchecked.", "On 23 measured adiabatic ionisation energies of transition metals' compounds (small oxides, carbonyls, Cp compounds and three monofluorides), ωB97M-V is off by a mean of 0.22 eV (2.9%), which passes the limit of 5% that was set beforehand, as do its trends. It had no case like this one, so this counts as unchecked.", "On 36 measured adiabatic electron affinities of transition metals' compounds (mostly oxides and carbonyls, with only two halides), ωB97M-V is off by a mean of 0.20 eV (9.8%), which passes the limit of 12% that was set beforehand, as do its trends. It had no case like this one, so this counts as unchecked.", "On 14 measured vertical detachment energies (two thirds of them of metal halides' closed-shell anions), ωB97M-V is off by a mean of 0.13 eV (2.7%), but that is too few to judge. It gave no value for 1 more. Its mean signed error is -2.0%, and its largest is 0.22 eV. Its differences between related molecules are 17% off, and 5 of the 5 that are clearly not zero have the right sign. The other methods' mean errors are PBE0-D3(BJ) 11.1% on 14, r²SCAN-D4 15.0% on 14, B2GP-PLYP-D3(BJ) 5.4% on 14, CCSD(T) 1.2% on 14.", "On 16 measured thresholds of dissociative ionisation (of halomethanes, three hydrides and three carbonyls), ωB97M-V is off by a mean of 0.25 eV (2.1%), which passes the limit of 3% that was set beforehand, as do its trends. It had no case like this one, so this counts as unchecked.", "Vertical affinities and the other thresholds have no check of their own."], "check_of_the_search": "120 of these molecules, of up to 25 atoms, were drawn at random and calculated again from other starts, with twice the search. Of 63 main-group ones, 59 kept their ionisation energies and adiabatic affinity within 0.05 eV (about 0.5% of an ionisation energy), and in 1 a value changed by over 0.2 eV or only one search found the ion. Of 57 with a transition metal, 54 kept their ionisation energies and adiabatic affinity within 0.05 eV (about 0.5% of an ionisation energy), and in none a value changed by over 0.2 eV or only one search found the ion.", "check_in_a_second_code": "Psi4 1.11 repeated ωB97M-V's single points for 56 small molecules drawn at random, from its own first guess and with no search for the electronic state. Of 99 adiabatic ionisation energies and affinities, 88 agree within 0.02 eV (about 0.2% of an ionisation energy, or 1% of an affinity), and 9 differ by over 0.1 eV. In 8 of those Psi4's total energies are the higher, as they would be if it stopped in a higher state. The median difference is 0.3 meV. ", "doubts": ["Some of these results are doubtful; see the notes after them."], "ionisation": {"vertical_ionisation_energy": {"eV": {"ωB97M-V": 8.41, "PBE0-D3(BJ)": 8.24, "r²SCAN-D4": 8.07, "B2GP-PLYP-D3(BJ)": 8.05, "CCSD(T)": 8.19}, "agreement": "They agree on its sign, and span 0.36 eV (4% of ωB97M-V's).", "of_which_eV": {"spin–orbit": 0.0}}, "adiabatic_ionisation_energy": {"eV": {"ωB97M-V": 8.18, "PBE0-D3(BJ)": 8.01, "r²SCAN-D4": 7.88, "B2GP-PLYP-D3(BJ)": 7.87, "CCSD(T)": 8.04}, "agreement": "They agree on its sign, and span 0.31 eV (4% of ωB97M-V's).", "of_which_eV": {"zero-point": 0.02, "spin–orbit": 0.0}}, "the_ion's_relaxation_from_the_neutral's_structure_in_ωB97M-V_eV": -0.25, "the_orbital_that_is_emptied_in_ωB97M-V": {"percent_on": {"W 5d": 62, "Cl 3p": 25, "Br 4p": 10}, "rms_radius_Å": 1.8, "without_that_electron_it_is_a": "doublet"}}, "attachment": {"vertical_electron_affinity": {"eV": {"ωB97M-V": 1.72, "PBE0-D3(BJ)": 1.61, "r²SCAN-D4": 1.45, "B2GP-PLYP-D3(BJ)": 1.51, "CCSD(T)": 1.62}, "agreement": "They agree on its sign, and span 0.27 eV (16% of ωB97M-V's).", "of_which_eV": {"spin–orbit": 0.12}}, "adiabatic_electron_affinity": {"eV": {"ωB97M-V": 2.34, "PBE0-D3(BJ)": 2.16, "r²SCAN-D4": 2.0, "B2GP-PLYP-D3(BJ)": 2.12, "CCSD(T)": 2.3}, "agreement": "They agree on its sign, and span 0.34 eV (15% of ωB97M-V's).", "of_which_eV": {"zero-point": 0.02, "spin–orbit": -0.01}}, "anion's_vertical_detachment_energy": {"eV": {"ωB97M-V": 2.95, "PBE0-D3(BJ)": 2.8, "r²SCAN-D4": 2.59, "B2GP-PLYP-D3(BJ)": 2.72, "CCSD(T)": 2.85}, "agreement": "They agree on its sign, and span 0.36 eV (12% of ωB97M-V's).", "of_which_eV": {"spin–orbit": -0.02}}, "the_ion's_relaxation_from_the_neutral's_structure_in_ωB97M-V_eV": -0.73, "the_extra_electron's_orbital_in_the_relaxed_anion_in_ωB97M-V": {"percent_on": {"W 5d": 70, "Cl 3p": 17, "Br 4p": 7, "beyond the free atoms' filled and partly filled shells": 4}, "rms_radius_Å": 1.7, "without_that_electron_it_is_a": "triplet"}}, "breaking": {"a_threshold_is": "The least energy that an electron has to bring, for two parts at rest in their lowest forms. An ion can appear later than that, since no barrier or rate of breaking is calculated, and attachment happens only at the molecule's resonances, which aren't calculated either. A negative threshold means that the step gives out energy. To break a bond into neutrals or an ion pair, an electron usually has to excite the molecule first, which can take several eV more than the energy given. Only the breaks that are listed were calculated, and another, such as one within a ligand or the loss of H2 or HX, may need less.", "breaks": [{"parts": [{"species": "WCl2Br", "name": "bromodichlorotungsten", "spins": {"WCl2Br": "quartet", "WCl2Br⁺": "triplet", "WCl2Br⁻": "quintet"}, "in_ωB97M-V_eV": {"adiabatic ionisation energy": 8.22, "adiabatic electron affinity": 1.94}}, {"species": "Cl", "name": "chlorine atom", "spins": {"Cl": "doublet", "Cl⁺": "triplet", "Cl⁻": "singlet"}, "in_ωB97M-V_eV": {"adiabatic ionisation energy": 12.99, "adiabatic electron affinity": 3.59}}], "thresholds": [{"bond dissociation energy at 0 K": "WCl3Br → WCl2Br + Cl", "eV": {"ωB97M-V": 3.82, "PBE0-D3(BJ)": 3.87, "r²SCAN-D4": 4.04, "B2GP-PLYP-D3(BJ)": 3.95, "CCSD(T)": 3.76}, "agreement": "They agree on its sign, and span 0.28 eV (7% of ωB97M-V's).", "of_which_eV": {"zero-point": -0.04, "spin–orbit": 0.0}}, {"dissociative ionisation": "e⁻ + WCl3Br → WCl2Br⁺ + Cl + 2 e⁻", "eV": {"ωB97M-V": 12.04, "PBE0-D3(BJ)": 11.99, "r²SCAN-D4": 12.01, "B2GP-PLYP-D3(BJ)": 11.96, "CCSD(T)": 11.91}, "agreement": "They agree on its sign, and span 0.13 eV (1% of ωB97M-V's).", "of_which_eV": {"zero-point": -0.03, "spin–orbit": -0.11}, "dissociation_energy_of_WCl3Br⁺_into_these_in_ωB97M-V_eV": 3.85}, {"dissociative ionisation": "e⁻ + WCl3Br → WCl2Br + Cl⁺ + 2 e⁻", "eV": {"ωB97M-V": 16.8, "PBE0-D3(BJ)": 16.84, "r²SCAN-D4": 17.07, "B2GP-PLYP-D3(BJ)": 16.83, "CCSD(T)": 16.66}, "agreement": "They agree on its sign, and span 0.41 eV (2% of ωB97M-V's).", "of_which_eV": {"zero-point": -0.04, "spin–orbit": 0.02}, "dissociation_energy_of_WCl3Br⁺_into_these_in_ωB97M-V_eV": 8.62}, {"dissociative attachment": "e⁻ + WCl3Br → WCl2Br⁻ + Cl", "eV": {"ωB97M-V": 1.87, "PBE0-D3(BJ)": 1.99, "r²SCAN-D4": 2.23, "B2GP-PLYP-D3(BJ)": 2.12, "CCSD(T)": 1.81}, "agreement": "They agree on its sign, and span 0.42 eV (22% of ωB97M-V's).", "of_which_eV": {"zero-point": -0.05, "spin–orbit": 0.0}, "dissociation_energy_of_WCl3Br⁻_into_these_in_ωB97M-V_eV": 4.22}, {"dissociative attachment": "e⁻ + WCl3Br → WCl2Br + Cl⁻", "eV": {"ωB97M-V": 0.23, "PBE0-D3(BJ)": 0.35, "r²SCAN-D4": 0.47, "B2GP-PLYP-D3(BJ)": 0.44, "CCSD(T)": 0.23}, "agreement": "They agree on its sign, and span 0.24 eV (104% of ωB97M-V's).", "of_which_eV": {"zero-point": -0.04, "spin–orbit": 0.04}, "dissociation_energy_of_WCl3Br⁻_into_these_in_ωB97M-V_eV": 2.58}, {"ion pair": "e⁻ + WCl3Br → WCl2Br⁺ + Cl⁻ + e⁻", "eV": {"ωB97M-V": 8.45, "PBE0-D3(BJ)": 8.47, "r²SCAN-D4": 8.44, "B2GP-PLYP-D3(BJ)": 8.45, "CCSD(T)": 8.38}, "agreement": "They agree on its sign, and span 0.09 eV (1% of ωB97M-V's).", "of_which_eV": {"zero-point": -0.03, "spin–orbit": -0.07}}]}, {"parts": [{"species": "WCl3", "name": "tungsten trichloride", "spins": {"WCl3": "quartet", "WCl3⁺": "triplet", "WCl3⁻": "quintet"}, "in_ωB97M-V_eV": {"adiabatic ionisation energy": 8.31, "adiabatic electron affinity": 1.84}}, {"species": "Br", "name": "bromine atom", "spins": {"Br": "doublet", "Br⁺": "triplet", "Br⁻": "singlet"}, "in_ωB97M-V_eV": {"adiabatic ionisation energy": 11.71, "adiabatic electron affinity": 3.23}}], "thresholds": [{"bond dissociation energy at 0 K": "WCl3Br → WCl3 + Br", "eV": {"ωB97M-V": 3.1, "PBE0-D3(BJ)": 3.25, "r²SCAN-D4": 3.43, "B2GP-PLYP-D3(BJ)": 3.37, "CCSD(T)": 3.13}, "agreement": "They agree on its sign, and span 0.33 eV (11% of ωB97M-V's).", "of_which_eV": {"zero-point": -0.03, "spin–orbit": -0.1}}, {"dissociative ionisation": "e⁻ + WCl3Br → WCl3⁺ + Br + 2 e⁻", "eV": {"ωB97M-V": 11.41, "PBE0-D3(BJ)": 11.48, "r²SCAN-D4": 11.5, "B2GP-PLYP-D3(BJ)": 11.5, "CCSD(T)": 11.38}, "agreement": "They agree on its sign, and span 0.12 eV (1% of ωB97M-V's).", "of_which_eV": {"zero-point": -0.02, "spin–orbit": -0.21}, "dissociation_energy_of_WCl3Br⁺_into_these_in_ωB97M-V_eV": 3.23}, {"dissociative ionisation": "e⁻ + WCl3Br → WCl3 + Br⁺ + 2 e⁻", "eV": {"ωB97M-V": 14.81, "PBE0-D3(BJ)": 15.0, "r²SCAN-D4": 15.24, "B2GP-PLYP-D3(BJ)": 15.04, "CCSD(T)": 14.8}, "agreement": "They agree on its sign, and span 0.44 eV (3% of ωB97M-V's).", "of_which_eV": {"zero-point": -0.03, "spin–orbit": -0.15}, "dissociation_energy_of_WCl3Br⁺_into_these_in_ωB97M-V_eV": 6.63}, {"dissociative attachment": "e⁻ + WCl3Br → WCl3⁻ + Br", "eV": {"ωB97M-V": 1.26, "PBE0-D3(BJ)": 1.47, "r²SCAN-D4": 1.7, "B2GP-PLYP-D3(BJ)": 1.62, "CCSD(T)": 1.28}, "agreement": "They agree on its sign, and span 0.44 eV (35% of ωB97M-V's).", "of_which_eV": {"zero-point": -0.05, "spin–orbit": -0.1}, "dissociation_energy_of_WCl3Br⁻_into_these_in_ωB97M-V_eV": 3.6}, {"dissociative attachment": "e⁻ + WCl3Br → WCl3 + Br⁻", "eV": {"ωB97M-V": -0.13, "PBE0-D3(BJ)": -0.01, "r²SCAN-D4": 0.1, "B2GP-PLYP-D3(BJ)": 0.13, "CCSD(T)": -0.13}, "agreement": "They disagree on its sign, and span 0.26 eV (200% of ωB97M-V's).", "of_which_eV": {"zero-point": -0.03, "spin–orbit": 0.05}, "dissociation_energy_of_WCl3Br⁻_into_these_in_ωB97M-V_eV": 2.21}, {"ion pair": "e⁻ + WCl3Br → WCl3⁺ + Br⁻ + e⁻", "eV": {"ωB97M-V": 8.18, "PBE0-D3(BJ)": 8.21, "r²SCAN-D4": 8.17, "B2GP-PLYP-D3(BJ)": 8.27, "CCSD(T)": 8.12}, "agreement": "They agree on its sign, and span 0.15 eV (2% of ωB97M-V's).", "of_which_eV": {"zero-point": -0.02, "spin–orbit": -0.05}}]}], "notes": ["In ωB97M-V the lowest dissociative ionisation here is e⁻ + WCl3Br → WCl3⁺ + Br + 2 e⁻, at 11.41 eV. It's the lowest in the other methods too.", "In ωB97M-V the lowest dissociative attachment here is e⁻ + WCl3Br → WCl3 + Br⁻, at -0.13 eV. It's the lowest in the other methods too."]}, "structures": [{"species": "WCl3Br", "spin": "triplet", "⟨S²⟩_in_ωB97M-V": 2.01, "spins_relaxed": ["singlet", "triplet"], "electronic_energies_of_other_low_spins_over_this_one_eV": {"singlet": {"ωB97M-V": 0.31, "PBE0-D3(BJ)": 0.33, "r²SCAN-D4": 0.37, "B2GP-PLYP-D3(BJ)": 0.32, "note": "This is a mixture of spins (⟨S²⟩ is 1.00 in ωB97M-V), so the pure singlet's gap may differ much. It's probably about twice as large."}}, "starts_relaxed": {"by the learned potential": 22, "by DFT": 11}, "in_ωB97X-D3(BJ)": {"parts": [{"part": "W", "count": 1, "Hirshfeld_charge_e": 0.45, "Hirshfeld_spin": 1.49}, {"part": "Cl", "count": 3, "distances_Å": {"W–Cl": 2.243}, "Hirshfeld_charge_e": -0.12, "Hirshfeld_spin": 0.13}, {"part": "Br", "count": 1, "distances_Å": {"W–Br": 2.383}, "Hirshfeld_charge_e": -0.1, "Hirshfeld_spin": 0.14}], "angles_degrees": {"Br–W–Cl": [109], "Cl–W–Cl": [110]}, "zero_point_energy_eV": 0.121, "harmonic_wavenumbers_cm⁻¹": "69 70 85 89 89 291 418 423 423", "atoms_Å": "W 0.000 0.000 0.000; Cl 0.454 -2.052 -0.783; Cl -2.190 0.198 0.440; Cl 0.639 1.560 -1.479; Br 1.215 0.326 2.024"}}, {"species": "WCl3Br⁺", "spin": "doublet", "⟨S²⟩_in_ωB97M-V": 0.75, "spins_relaxed": ["doublet", "quartet"], "starts_relaxed": {"by the learned potential": 26, "by DFT": 10}, "in_ωB97X-D3(BJ)": {"parts": [{"part": "W", "count": 1, "Hirshfeld_charge_e": 0.62, "Hirshfeld_spin": 0.71}, {"part": "Cl", "count": 3, "distances_Å": {"W–Cl": 2.177}, "Hirshfeld_charge_e": 0.08, "Hirshfeld_spin": 0.07}, {"part": "Br", "count": 1, "distances_Å": {"W–Br": 2.312}, "Hirshfeld_charge_e": 0.15, "Hirshfeld_spin": 0.08}], "angles_degrees": {"Br–W–Cl": [107, 113], "Cl–W–Cl": [107, 116]}, "zero_point_energy_eV": 0.141, "harmonic_wavenumbers_cm⁻¹": "79 95 100 114 120 333 470 480 489", "atoms_Å": "W 0.000 0.000 0.000; Cl -1.049 -1.902 -0.148; Cl -1.087 1.638 0.936; Cl 1.785 -0.347 1.198; Br 0.473 0.663 -2.164"}}, {"species": "WCl3Br⁻", "spin": "quartet", "⟨S²⟩_in_ωB97M-V": 3.76, "spins_relaxed": ["doublet", "quartet"], "electronic_energies_of_other_low_spins_over_this_one_eV": {"doublet": {"ωB97M-V": 0.29, "PBE0-D3(BJ)": 0.35, "r²SCAN-D4": 0.26, "B2GP-PLYP-D3(BJ)": 0.3, "note": "This is a mixture of spins (⟨S²⟩ is 1.17 in ωB97M-V), so the pure doublet's gap may differ much."}}, "starts_relaxed": {"by the learned potential": 44, "by DFT": 19}, "in_ωB97X-D3(BJ)": {"parts": [{"part": "W", "count": 1, "Hirshfeld_charge_e": 0.24, "Hirshfeld_spin": 2.44}, {"part": "Cl", "count": 3, "distances_Å": {"W–Cl": 2.341}, "Hirshfeld_charge_e": -0.31, "Hirshfeld_spin": 0.14}, {"part": "Br", "count": 1, "distances_Å": {"W–Br": 2.487}, "Hirshfeld_charge_e": -0.32, "Hirshfeld_spin": 0.14}], "angles_degrees": {"Br–W–Cl": [91, 119, 120], "Cl–W–Cl": [90, 120, 121]}, "zero_point_energy_eV": 0.101, "harmonic_wavenumbers_cm⁻¹": "20 57 60 110 136 233 326 341 353", "atoms_Å": "W 0.000 0.000 0.000; Cl 0.047 -2.203 -0.789; Cl -2.314 -0.157 0.323; Cl 0.869 1.742 -1.293; Br 1.484 0.627 1.894"}}], "notes_on_the_results": {"doubts": ["The singlet of WCl2Br⁺ lies too close to its triplet to be sure of its spin.", "The singlet of WCl3⁺ lies too close to its triplet to be sure of its spin."]}, "run_times": ["search over shapes, conformers and spins, with the learned potential OrbMol-v2, 2 runs (4 to 5 atoms): 10 to 11 s each on 4 vCPUs (AMD EPYC).", "ωB97X-D3(BJ) relaxations of a neutral species, with its vibrations, and its single points in four functionals and with spin–orbit coupling, and its ions at that structure, its Hartree–Fock orbitals and its dipole in small fields, in PySCF, 2 runs (4 to 5 atoms): 1,579 to 2,256 s each on 8 vCPUs (Intel Xeon).", "CCSD(T) in a quadruple-zeta basis, in PySCF, 18 runs (4 to 5 atoms): 373 to 4,752 s each on 16 vCPUs (AMD EPYC, Intel Xeon).", "search over the ions' shapes, conformers and spins, with the learned potential OrbMol-v2, 3 runs (4 to 5 atoms): 27 to 31 s each on 4 vCPUs (AMD EPYC).", "ωB97X-D3(BJ) relaxations of a cation, with its vibrations, and its single points in four functionals and with spin–orbit coupling, in PySCF, 2 runs (4 to 5 atoms): 842 to 1,417 s each on 8 vCPUs (AMD EPYC).", "ωB97X-D3(BJ) relaxations of an anion, with its vibrations, and its single points in four functionals and with spin–orbit coupling, in PySCF, 2 runs (4 to 5 atoms): 1,208 to 2,362 s each on 8 vCPUs (AMD EPYC, Intel Xeon).", "ωB97X-D3(BJ) relaxations of a neutral species, with its vibrations, and its single points in four functionals and with spin–orbit coupling, and its ions at that structure, its Hartree–Fock orbitals and its dipole in small fields, in PySCF, 3 runs (1 to 4 atoms): 18 to 1,191 s each on 4 vCPUs (AMD EPYC).", "CCSD(T) in a quadruple-zeta basis, in PySCF, 6 runs (1 atoms): 6 to 16 s each on 4 vCPUs (AMD EPYC).", "ωB97X-D3(BJ) relaxations of a cation, with its vibrations, and its single points in four functionals and with spin–orbit coupling, in PySCF, 3 runs (1 to 4 atoms): 14 to 1,649 s each on 4 vCPUs (AMD EPYC, Intel Xeon).", "ωB97X-D3(BJ) relaxations of an anion, with its vibrations, and its single points in four functionals and with spin–orbit coupling, in PySCF, 3 runs (1 to 4 atoms): 13 to 2,433 s each on 4 vCPUs (AMD EPYC, Intel Xeon)."]}